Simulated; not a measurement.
{"formula": "Zn2PN3", "space_group": "Cmc2_1", "property": "core-level shift in X-ray photoemission", "of": {"line": "Zn 2p", "reference": "zinc, in space group 194"}, "method": {"name": "r²SCAN without spin–orbit coupling, with a core electron taken out of one atom in a supercell of 72 atoms, and the valence electrons relaxed (ΔSCF). Our own script subtracts the reference crystal's result", "program": "VASP 6.6.1, with our DFT code and pydefect 0.10.1 for a charged supercell's images", "known_error": "In our tests on 31 lines of mostly covalent crystals with a gap and no oxygen or halogen, it missed the measured shifts by 0.3 eV on average, usually too high, and by about 0.9 in diamond, AlN and ZnS, while in ionic oxides most shifts were about 1 eV too high."}, "notes": ["The hole leaves the supercell charged. The screening part includes a correction of +0.45 eV for its periodic images, with the electrons' permittivity of 5.0 to 5.1 that our DFT code gives in r²SCAN.", "Counted from the valence band's top, as the known error's measurements of such crystals are too, a shift tells as much of that top as of the atom's charge. Counted from the Fermi level, as most spectra are, the line would lie higher by up to that top's real distance from the conduction band. The top is r²SCAN's, whose error differs between kinds of state, so a small shift between two crystals with unlike tops may be the functional's.", "A positive shift is a higher binding energy than the reference's. The initial-state part is from the level's depth in the ground state, and the screening part is positive where the hole is screened less well than in the reference. Satellites, vibrations and surfaces are left out.", "The level's depth is from the crystal's own cell, and the screening part from two runs of the supercell with the same settings, with the hole and without. There the hole's atom is a species of its own, and the others may have softer PAW files.", "The reference was calculated at its measured structure.", "The remaining notes are on the crystal's structure and ground state.", "The gap in r²SCAN is typically 20 to 30% too narrow, by our tests."], "values": {"binding_energy_from_the_valence_band_top_eV": 1020.56, "binding_energy_shift_eV": -1.24, "initial_state_part_eV": -2.78, "screening_part_eV": 1.55, "counted_from": "the valence band's top", "reference_counted_from": "the Fermi level"}, "structure": {"cell": {"a": 9.329, "b": 5.448, "c": 4.931}, "sites": [["Zn", "8b", 0.165, 0.1593, 0], ["P", "4a", 0, 0.3401, 0.4871], ["N", "4a", 0, 0.3811, 0.8335], ["N", "8b", 0.1445, 0.1958, 0.4043]], "relaxed_in": "r²SCAN", "starting_structure": "a calculated one from the Materials Project"}, "ground_state": {"method": "r²SCAN", "program": "our DFT code", "energy_above_hull_meV_per_atom": 0, "magnetic_order": "none"}, "run_times": {"this_property": ["Our DFT code, r²SCAN DFPT permittivity and Born charges with their ground state (12 atoms, 72 k-points, further k-points of its own for the field's response): 8 s on 16 vCPUs (AMD EPYC).", "pydefect, image-charge correction: 2 s on 4 vCPUs (AMD EPYC).", "Its runs, timed or not, include those on its reference."]}}